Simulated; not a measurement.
{"material": "amorphous SiO₂/largely crystalline HfO₂ with an oxide layer of 75% Y and 25% Mg", "family": "dipole layers between amorphous silica and largely crystalline hafnia", "design": {"dopant": "Mg", "codopant": "Y", "share": 75}, "added_cations_1e14_per_cm2": {"Mg": 1.81, "Y": 5.44}, "method": "Learned potentials made this structure. NEP89 quenched the two films, and PET-MAD relaxed them, and then, with every mass set to 25 u, melted the middle of the stack at 5000 K, held it at 3200 K for 4.5 ps, cooled it to 1400 K in 9 ps and then to 100 K, and relaxed it. r²SCAN at 500 eV (PAW, Γ point, dipole correction) then relaxed it for up to 12 steps, towards 0.12 eV/Å. Atoms tagged 0 stayed where the potentials put them, and those tagged 2 moved as one body. The undoped stacks' and crystalline oxides' values were calculated beforehand in the DFT code, with the same PAW files. A threshold shift is the vacuum step of a blank, which is the same stack with a layer of HfO₂, less this stack's.", "check_against_measurements": "This method missed its check: for six elements, differences between mean shifts were 0.32 V off, where 0.25 was allowed and predicting no change gives 0.44. That supports a large change's direction, and not its size. The other quantities are unchecked. Measured with Y alone, in other stacks: −0.14 V for 0.1 nm of its oxide, and −0.22 V for 0.7 nm (Zheng et al., IEEE Transactions on Electron Devices, 2022).", "limits": "There is no silicon channel, gate metal or fixed charge, and the layer was put at the interface by hand. The potentials have no explicit long-range electrostatics. PET-MAD's energies favour large dipoles more than r²SCAN's do, so it probably exaggerates differences between layers. The slab's free faces can set its gap. The melt's height is fixed by an assumed volume for each oxide, which the added thickness mostly repeats.", "note": "This is one small glass. Its step scatters from glass to glass by 0.6 to 1.2 V, depending on the layer, so only the mean of many is a prediction. A state's shares are as the DFT code divides it among the atoms, and another division would give other shares.", "zero_of_the_shifts": "The blank only adds HfO₂ to HfO₂, which should shift nothing, yet its vacuum step lies 0.26 ± 0.05 V from that of the stack with no layer, for an unknown cause. So the zero of these shifts is unsure by about that much, and those from the blank were mostly more negative than the measured ones.", "threshold_shift_of_all_cells_V": {"mean": -0.417, "standard_error": 0.074, "cells": 127, "mean_from_the_stack_with_no_layer": -0.151}, "r2SCAN": {"vacuum_step_hafnia_less_silica_eV": -1.294, "slab_gap_eV": 3.988, "highest_filled_state_shares": {"Si": 0.0, "O": 0.95, "Hf": 0.02, "Mg": 0.0, "Y": 0.03}, "lowest_empty_state_shares": {"Si": 0.0, "O": 0.48, "Hf": 0.51, "Mg": 0.0, "Y": 0.0}, "threshold_shift_V": -0.246, "largest_force_left_eV_per_angstrom": 0.099, "dopants": {"Mg": {"effective_coordination_number": 4.68, "oxygen_bond_angstrom": 2.097, "share_of_its_oxygens_on_Si": 0.4, "share_of_its_oxygens_on_Hf": 0.7}, "Y": {"effective_coordination_number": 5.25, "oxygen_bond_angstrom": 2.274, "share_of_its_oxygens_on_Si": 0.48, "share_of_its_oxygens_on_Hf": 0.6}}, "Si_O_Si_bridges": 40, "oxygens_on_one_Si": 16, "O_O_bonds": 0}, "structure_from_the_learned_potentials": {"cell_angstrom": [10.5, 10.5, 30.0], "elements": "Si O Si O O O O Si Si Si O Si Si O O O O O Si O O O Si Si O O Si O O Si Si O Si O O O O O Si O O Si O O O O O Si Si O O O O Si Si O O O O O O Si Si O O O O Si O Si O O O Hf Hf O Hf Hf O Hf Hf O O O O O O O O O Hf Hf Hf O O O O O O O Hf Hf Hf Hf O O O O Hf O O O Hf O O Hf O O O O O Hf O O O O O Hf O O O O Hf O Hf Hf Hf Hf O O O O O Hf O Mg Y O O O O Y O O O Y Y Y Mg Y O O O", "tags": "1111100100001101100111010101011000010011100001010010110000011100101110112221112112112111112221111212111212121111121222121121221211121111121112211111111111111111111", "positions_angstrom": [[7.33, 7.014, 10.22], [1.23, 8.816, 14.189], [2.716, 7.483, 11.041], [1.685, 3.625, 12.224], [8.583, 6.494, 17.976], [4.228, 0.771, 6.403], [3.615, 0.023, 8.758], [10.333, 6.597, 10.514], [8.544, 1.323, 6.519], [1.654, 8.799, 7.024], [7.317, 7.693, 6.501], [6.32, 3.353, 6.556], [7.765, 5.329, 17.127], [7.073, 3.518, 10.501], [10.498, 6.438, 8.945], [6.69, 5.98, 11.389], [10.322, 5.116, 11.216], [3.289, 8.769, 6.854], [4.272, 9.977, 7.373], [7.395, 0.43, 10.434], [0.721, 0.398, 12.564], [0.291, 8.175, 16.418], [1.027, 1.058, 6.235], [5.755, 3.284, 9.518], [3.034, 5.487, 8.42], [4.744, 2.314, 10.37], [7.544, 6.204, 7.143], [8.873, 7.236, 10.727], [8.376, 9.32, 8.384], [4.777, 2.306, 12.01], [6.778, 4.414, 11.84], [3.107, 3.1, 7.53], [0.102, 6.146, 7.365], [7.594, 2.522, 5.971], [7.888, 10.376, 6.104], [7.598, 4.361, 13.219], [9.104, 5.886, 6.836], [1.35, 9.315, 8.565], [0.732, 3.758, 10.96], [9.879, 10.486, 10.181], [1.087, 7.495, 11.037], [2.081, 4.222, 8.065], [1.308, 1.248, 7.84], [0.946, 4.78, 7.057], [2.177, 1.953, 5.456], [10.264, 2.449, 10.956], [8.712, 1.345, 8.164], [7.301, 0.447, 12.077], [7.343, 9.203, 7.104], [6.665, 4.953, 6.563], [6.764, 9.678, 12.965], [1.139, 9.95, 5.976], [6.425, 8.266, 10.487], [3.886, 5.86, 9.703], [8.544, 0.18, 9.288], [5.803, 9.532, 7.495], [6.145, 2.661, 8.034], [0.892, 7.412, 6.715], [7.179, 6.339, 8.722], [5.265, 3.879, 12.375], [1.43, 3.806, 9.495], [0.314, 0.929, 11.098], [2.012, 0.276, 8.952], [4.918, 3.121, 5.718], [3.204, 5.873, 11.227], [10.025, 1.533, 5.874], [1.802, 0.836, 10.414], [0.389, 7.621, 14.869], [5.09, 4.783, 9.538], [3.613, 2.255, 6.229], [3.732, 7.524, 9.693], [8.658, 0.968, 12.752], [2.05, 9.58, 22.695], [9.056, 7.908, 23.825], [0.317, 5.472, 22.216], [3.087, 7.506, 16.134], [9.057, 2.523, 21.605], [5.106, 7.426, 15.976], [9.066, 4.482, 22.722], [4.158, 5.268, 18.486], [5.782, 7.628, 19.994], [7.307, 6.663, 23.953], [4.142, 9.703, 14.693], [7.245, 0.997, 21.423], [5.555, 1.516, 23.399], [0.251, 6.164, 20.285], [6.398, 8.923, 16.151], [3.954, 3.26, 18.064], [2.321, 9.507, 19.572], [1.7, 3.503, 16.136], [3.798, 0.181, 23.232], [7.299, 0.18, 23.243], [5.554, 7.917, 23.818], [5.274, 9.586, 19.777], [3.82, 3.605, 21.103], [5.263, 7.06, 18.172], [7.266, 6.211, 20.315], [3.809, 9.103, 24.535], [10.417, 2.816, 14.185], [9.057, 1.512, 23.415], [0.399, 0.189, 19.459], [2.058, 2.822, 14.009], [3.774, 0.335, 19.501], [3.817, 5.475, 22.215], [2.346, 5.547, 17.979], [2.056, 1.516, 23.397], [6.952, 6.212, 16.008], [2.046, 7.01, 22.018], [10.05, 0.832, 14.209], [3.767, 1.072, 21.418], [9.056, 1.125, 19.617], [5.586, 1.753, 19.614], [2.058, 2.604, 21.617], [5.567, 4.489, 22.712], [1.73, 0.947, 14.924], [0.296, 0.178, 23.242], [5.548, 7.009, 22.012], [3.807, 6.661, 23.956], [8.777, 4.425, 16.265], [0.302, 9.098, 24.543], [5.673, 2.454, 15.615], [7.19, 0.255, 19.456], [7.296, 9.101, 24.544], [4.028, 6.241, 20.275], [2.066, 4.486, 22.714], [0.307, 6.658, 23.962], [7.34, 3.52, 21.167], [7.322, 5.473, 22.215], [0.281, 3.496, 21.18], [10.346, 8.776, 19.654], [0.856, 0.614, 17.547], [5.556, 9.581, 22.683], [5.812, 2.543, 17.592], [6.868, 0.834, 17.579], [2.208, 2.142, 17.486], [2.494, 5.46, 15.948], [5.567, 2.593, 21.614], [2.053, 7.912, 23.824], [3.635, 0.694, 17.462], [7.603, 8.738, 19.57], [0.417, 0.968, 21.404], [9.06, 7.005, 22.017], [9.05, 9.576, 22.698], [9.073, 7.202, 19.849], [6.695, 4.331, 17.936], [1.611, 7.704, 20.178], [2.218, 9.554, 16.175], [3.535, 1.752, 12.868], [8.806, 10.33, 15.346], [2.035, 1.828, 19.533], [0.977, 6.076, 14.726], [5.537, 4.53, 14.615], [5.245, 6.727, 14.096], [3.282, 8.604, 12.04], [6.084, 1.474, 12.516], [8.492, 8.319, 16.227], [9.472, 4.84, 14.325], [5.436, 8.067, 12.409], [2.568, 10.083, 13.267], [6.047, 0.223, 15.019], [4.513, 5.36, 16.426], [3.329, 4.319, 14.408], [9.334, 7.271, 14.458]]}, "structure_after_r2SCAN": {"cell_angstrom": [10.5, 10.5, 30.0], "elements": "Si O Si O O O O Si Si Si O Si Si O O O O O Si O O O Si Si O O Si O O Si Si O Si O O O O O Si O O Si O O O O O Si Si O O O O Si Si O O O O O O Si Si O O O O Si O Si O O O Hf Hf O Hf Hf O Hf Hf O O O O O O O O O Hf Hf Hf O O O O O O O Hf Hf Hf Hf O O O O Hf O O O Hf O O Hf O O O O O Hf O O O O O Hf O O O O Hf O Hf Hf Hf Hf O O O O O Hf O Mg Y O O O O Y O O O Y Y Y Mg Y O O O", "tags": "1111100100001101100111010101011000010011100001010010110000011100101110112221112112112111112221111212111212121111121222121121221211121111121112211111111111111111111", "positions_angstrom": [[7.366, 7.018, 10.214], [1.442, 8.716, 14.105], [2.776, 7.486, 11.006], [1.799, 3.6, 12.193], [8.849, 6.366, 17.858], [4.228, 0.771, 6.403], [3.615, 0.023, 8.758], [10.381, 6.604, 10.516], [8.544, 1.323, 6.519], [1.654, 8.799, 7.024], [7.317, 7.693, 6.501], [6.32, 3.353, 6.556], [8.009, 5.238, 17.0], [7.154, 3.534, 10.43], [10.498, 6.438, 8.945], [6.73, 5.969, 11.358], [10.417, 5.134, 11.258], [3.289, 8.769, 6.854], [4.272, 9.977, 7.373], [7.422, 0.428, 10.445], [0.803, 0.337, 12.526], [0.464, 8.081, 16.317], [1.027, 1.058, 6.235], [5.798, 3.28, 9.51], [3.034, 5.487, 8.42], [4.846, 2.269, 10.37], [7.544, 6.204, 7.143], [8.911, 7.219, 10.736], [8.376, 9.32, 8.384], [4.913, 2.275, 11.999], [6.875, 4.409, 11.781], [3.107, 3.1, 7.53], [0.102, 6.146, 7.365], [7.594, 2.522, 5.971], [7.888, 10.376, 6.104], [7.74, 4.334, 13.128], [9.104, 5.886, 6.836], [1.35, 9.315, 8.565], [0.799, 3.755, 10.97], [9.896, 10.503, 10.164], [1.146, 7.51, 11.001], [2.081, 4.222, 8.065], [1.308, 1.248, 7.84], [0.946, 4.78, 7.057], [2.177, 1.953, 5.456], [10.304, 2.468, 11.002], [8.712, 1.345, 8.164], [7.416, 0.434, 12.086], [7.343, 9.203, 7.104], [6.665, 4.953, 6.563], [6.891, 9.662, 12.967], [1.139, 9.95, 5.976], [6.472, 8.275, 10.498], [3.913, 5.845, 9.688], [8.544, 0.18, 9.288], [5.803, 9.532, 7.495], [6.145, 2.661, 8.034], [0.892, 7.412, 6.715], [7.179, 6.339, 8.722], [5.381, 3.853, 12.335], [1.44, 3.798, 9.489], [0.331, 0.93, 11.098], [2.012, 0.276, 8.952], [4.918, 3.121, 5.718], [3.239, 5.874, 11.212], [10.025, 1.533, 5.874], [1.811, 0.875, 10.395], [0.581, 7.533, 14.771], [5.105, 4.761, 9.529], [3.613, 2.255, 6.229], [3.784, 7.507, 9.655], [8.792, 0.942, 12.725], [2.3, 9.411, 22.576], [9.306, 7.74, 23.706], [0.567, 5.303, 22.098], [3.278, 7.412, 16.099], [9.311, 2.348, 21.48], [5.298, 7.344, 15.932], [9.316, 4.314, 22.604], [4.384, 5.134, 18.4], [6.043, 7.485, 19.895], [7.557, 6.495, 23.834], [4.317, 9.609, 14.598], [7.486, 0.824, 21.309], [5.805, 1.347, 23.281], [0.496, 6.003, 20.17], [6.579, 8.841, 16.118], [4.212, 3.127, 17.961], [2.576, 9.362, 19.456], [1.923, 3.402, 16.078], [4.048, 0.012, 23.113], [7.549, 0.011, 23.125], [5.804, 7.748, 23.7], [5.528, 9.445, 19.668], [4.071, 3.44, 20.987], [5.488, 6.932, 18.095], [7.524, 6.063, 20.203], [4.059, 8.934, 24.416], [10.581, 2.769, 14.149], [9.307, 1.344, 23.297], [0.651, 0.037, 19.357], [2.215, 2.767, 13.955], [4.028, 0.189, 19.378], [4.067, 5.306, 22.097], [2.57, 5.422, 17.926], [2.306, 1.348, 23.279], [7.166, 6.153, 15.934], [2.296, 6.841, 21.9], [10.196, 0.792, 14.186], [4.013, 0.909, 21.301], [9.306, 0.981, 19.522], [5.833, 1.614, 19.505], [2.307, 2.44, 21.507], [5.817, 4.32, 22.594], [1.888, 0.865, 14.834], [0.546, 0.01, 23.124], [5.797, 6.84, 21.894], [4.057, 6.493, 23.837], [8.98, 4.338, 16.097], [0.552, 8.93, 24.425], [5.892, 2.385, 15.556], [7.433, 0.106, 19.34], [7.546, 8.932, 24.425], [4.267, 6.106, 20.178], [2.316, 4.318, 22.595], [0.557, 6.489, 23.843], [7.589, 3.35, 21.049], [7.572, 5.304, 22.096], [0.529, 3.33, 21.069], [10.602, 8.63, 19.548], [1.092, 0.489, 17.455], [5.806, 9.412, 22.564], [6.089, 2.452, 17.516], [7.116, 0.723, 17.476], [2.448, 2.022, 17.397], [2.684, 5.374, 15.885], [5.816, 2.428, 21.507], [2.303, 7.743, 23.705], [3.858, 0.559, 17.344], [7.857, 8.596, 19.434], [0.667, 0.81, 21.293], [9.31, 6.836, 21.898], [9.3, 9.407, 22.579], [9.331, 7.053, 19.731], [6.951, 4.238, 17.821], [1.872, 7.528, 20.033], [2.4, 9.449, 16.087], [3.671, 1.704, 12.838], [8.985, 10.239, 15.296], [2.288, 1.682, 19.432], [1.172, 5.989, 14.656], [5.731, 4.458, 14.565], [5.413, 6.659, 14.056], [3.368, 8.601, 11.986], [6.226, 1.482, 12.532], [8.668, 8.211, 16.105], [9.659, 4.793, 14.157], [5.502, 8.079, 12.426], [2.691, 10.058, 13.207], [6.199, 0.147, 15.01], [4.707, 5.272, 16.353], [3.517, 4.24, 14.351], [9.535, 7.199, 14.324]]}, "run_times": ["melt and quench of 2 cells with the learned potential PET-MAD, 64 runs (163 atoms): 2,088 to 6,359 s each on 4 vCPUs (AMD EPYC, Intel Xeon).", "r²SCAN relaxation, 127 runs (163 atoms): 118 to 863 s each on 16 vCPUs (AMD EPYC, Intel Xeon).", "HSE06 single point, 4 runs (163 atoms): 732 to 803 s each on 16 vCPUs (AMD EPYC, Intel Xeon)."]}